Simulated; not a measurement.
{"material": "amorphous Ge₃₄Se₅₁Te₁₅", "nominal_atomic_percent": {"Ge": 34.0, "Se": 51.0, "Te": 15.0}, "how_its_cells_were_made": "A learned potential (a NEP) cooled 6 melts of about 100 atoms (starting temperature 1200 K) at 0.7 K/ps, under 0.3 GPa, and another, PET-MAD, annealed them. VASP, in r²SCAN+rVV10 without spin, then relaxed each glass's atoms and volume at 0 K. The melts were cooled under a load, which was chosen to bring six trial glasses near their measured densities. So fast a quench leaves more disorder than a real glass has, and the composition may really crystallise or unmix.", "cell": "Number 3 of 6. One cell's values scatter about the glass's.", "atoms_in_the_cell": {"Ge": 34, "Se": 51, "Te": 15}, "structure": {"method": "A learned potential's quench, last relaxed in r²SCAN+rVV10 by our DFT code.", "cubic_cell_side_angstrom": 14.529, "positions_angstrom": {"Ge": [[10.76, 2.79, 11.25], [1.02, 9.08, 14.14], [5.47, 0.25, 13.19], [1.72, 6.6, 2.09], [5.54, 8.79, 8.94], [8.1, 4.17, 3.84], [3.05, 10.37, 1.6], [5.29, 10.71, 6.46], [3.89, 12.19, 10.84], [13.19, 0.47, 12.93], [0.66, 12.64, 10.68], [4.02, 3.75, 9.96], [2.39, 7.06, 8.62], [1.86, 10.9, 7.6], [7.57, 3.1, 0.43], [13.29, 6.9, 8.8], [6.29, 11.06, 3.0], [2.99, 3.72, 4.03], [10.7, 10.74, 13.08], [3.83, 1.4, 4.54], [0.39, 1.96, 5.42], [8.24, 9.38, 11.1], [7.0, 9.41, 14.23], [12.45, 2.96, 7.94], [5.49, 5.2, 13.15], [14.03, 4.23, 2.69], [10.34, 5.73, 6.51], [11.3, 12.76, 0.95], [6.51, 2.29, 7.01], [10.01, 2.44, 7.84], [10.89, 8.79, 8.56], [2.14, 1.16, 12.06], [5.37, 5.76, 1.99], [5.02, 13.04, 2.16]], "Se": [[14.47, 12.31, 6.83], [5.51, 0.66, 3.03], [7.26, 7.52, 10.03], [9.25, 8.59, 13.16], [1.74, 3.64, 1.97], [11.32, 6.99, 10.09], [2.7, 12.66, 2.02], [9.71, 1.21, 9.84], [2.26, 13.18, 8.99], [3.96, 5.3, 8.14], [5.32, 8.32, 6.64], [6.87, 10.96, 12.1], [13.91, 1.14, 7.41], [3.57, 1.43, 13.93], [12.81, 3.47, 10.25], [5.42, 14.17, 10.94], [3.38, 4.8, 11.98], [7.16, 11.44, 5.18], [14.13, 6.44, 3.41], [9.73, 12.88, 13.72], [0.64, 6.25, 10.07], [8.54, 2.28, 2.44], [10.34, 4.56, 4.45], [6.37, 4.15, 5.47], [4.53, 6.98, 0.17], [1.75, 0.27, 4.43], [13.1, 2.47, 3.99], [1.98, 13.33, 12.54], [9.08, 4.6, 8.17], [2.46, 1.91, 9.8], [13.13, 8.92, 7.58], [3.53, 8.53, 10.14], [13.39, 13.9, 0.49], [11.07, 1.52, 13.21], [8.16, 10.5, 1.7], [5.25, 3.63, 0.88], [9.17, 4.57, 11.68], [7.38, 1.73, 13.05], [4.49, 1.08, 6.8], [0.96, 9.32, 2.07], [13.1, 13.8, 10.84], [9.81, 10.57, 9.73], [5.91, 11.17, 8.76], [3.17, 10.06, 13.76], [4.02, 5.9, 4.0], [0.26, 2.23, 13.04], [3.35, 11.74, 5.73], [1.6, 3.91, 5.95], [4.66, 9.3, 2.97], [7.62, 6.2, 2.63], [6.13, 12.98, 0.05]], "Te": [[13.01, 5.26, 6.69], [13.83, 11.29, 4.59], [0.88, 6.41, 13.85], [0.47, 10.09, 10.62], [13.43, 10.14, 12.98], [10.54, 13.66, 3.3], [11.73, 10.18, 1.09], [12.65, 6.54, 14.15], [8.95, 5.17, 14.13], [1.41, 7.92, 6.45], [8.62, 0.91, 6.26], [12.54, 3.97, 0.61], [9.43, 8.12, 6.45], [11.1, 11.33, 4.63], [6.49, 2.88, 9.58]]}}, "density": {"method": "The volume that VASP's r²SCAN+rVV10 gave after the learned potential's quench.", "known_error": "It was about 4% under the measured density in 32 chalcogenide glasses and films.", "g_per_cm3": 4.55}, "thermal_conductivity": {"method": "Calculated by the harmonic theory of Allen and Feldman, in r²SCAN+rVV10 without spin, by our plane-wave PAW DFT code. That relaxed the cell's atoms again at its volume, to 0.003 eV/Å, and found its force constants by perturbation theory, at 300 eV and Γ. They were interpolated to 4×4×4 wavevectors, with the long-ranged forces of the Born charges. A mode's diffusivity sums its couplings to the others by the heat flux, and we gave that sum's delta function a Gaussian's standard deviation of 0.38 meV, which is four spacings of the lower half of the modes. The modes have Bose–Einstein statistics, and the structure is frozen at every temperature. Anharmonicity, the long free paths of sound waves, any electrons' heat and a film's interfaces are left out.", "known_error": "It usually reads low, and it failed its check on changes. For about 35 chalcogenide glasses and films at room temperature, it gave a median of about 0.75 of the measured value, and 0.6 to 1.15 for eight in ten. Most bulk selenides read about 0.7, as did Ge₂Sb₂Te₅, the best-measured film, while one laboratory's films and two Te-rich glasses mostly read high. It followed the changes among bulk Ge–Ga–Se glasses, but among like tellurides it did worse than assuming none. Other temperatures are unchecked, and many such glasses soften or crystallise below 600 K.", "at_300_k_w_per_m_k": 0.146, "along_x_y_and_z_at_300_k_w_per_m_k": [0.17, 0.118, 0.151], "by_temperature_w_per_m_k": {"100 K": 0.13, "150 K": 0.139, "200 K": 0.143, "250 K": 0.145, "300 K": 0.146, "400 K": 0.147, "500 K": 0.148, "600 K": 0.148}}, "dielectric_response": {"method": "Perturbation theory in r²SCAN+rVV10 by our DFT code, on one shifted k-point, with the ions' part from the harmonic modes at Γ. One soft mode can dominate that part in a cell.", "known_error": "These weren't checked against measurements, and defect levels in a quenched cell's gap can inflate them. In 99 chalcogenide cells the electronic constant was a median 6% above that of a method in VASP, and the static one 9%. In this cell, the program warned that the k-points may be too few for this response.", "electronic_dielectric_constant": 8.18, "static_dielectric_constant": 13.0, "mean_born_charges_e": {"Ge": 2.32, "Se": -1.41, "Te": -0.46}}, "run_times": ["r²SCAN+rVV10 relaxation, perturbation theory with a field and Allen–Feldman sums in our DFT code (100 atoms): 1,195 s on 16 vCPUs (AMD EPYC)."]}